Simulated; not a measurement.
{"formula": "BaHAsO4·H2O", "space_group": "Pbca", "property": "spin–orbit splittings at the band edges", "method": {"name": "r²SCAN with spin–orbit coupling", "program": "dft", "known_error": "In our tests on 11 semiconductors with no atom heavier than tellurium, r²SCAN's split-off energies were typically 5% under the measured ones (in Carrier and Wei, arXiv:cond-mat/0403409), while its gaps are usually too narrow, and its spin splittings have had only one test against measurement (Sakano et al., arXiv:1205.3005)."}, "notes": ["The bands, and so the gap, were made self-consistent with spin–orbit coupling, with no atom moved.", "The crystal has an inversion, which with time reversal keeps every level twofold, so no band's spins are split.", "Coordinates of k are in the reciprocal axes of the conventional cell.", "The remaining notes are on the crystal's structure and ground state.", "The gap in r²SCAN is typically 20 to 30% too narrow, by our tests."], "values": {"r²SCAN_gap_without_the_coupling_eV": 4.96, "r²SCAN_gap_with_the_coupling_eV": 4.96, "valence_top_at": "near k = (0, 0.33, 0.33)", "conduction_bottom_at": "Γ", "valence_spin_splitting_meV": 0, "valence_spin_splitting_coefficient_α_eV_Å": 0, "conduction_spin_splitting_meV": 0, "conduction_spin_splitting_coefficient_α_eV_Å": 0}, "structure": {"cell": {"a": 7.811, "b": 8.729, "c": 14.625}, "sites": [["Ba", "8c", 0.1383, 0.1847, 0.0826], ["H", "8c", 0.0471, 0.6745, 0.6329], ["H", "8c", 0.0951, 0.5992, 0.7277], ["H", "8c", 0.2747, 0.2548, 0.3081], ["As", "8c", 0.1513, 0.0602, 0.3866], ["O", "8c", 0.0089, 0.6616, 0.0667], ["O", "8c", 0.0913, 0.6107, 0.8453], ["O", "8c", 0.1196, 0.5964, 0.6617], ["O", "8c", 0.183, 0.5565, 0.4589], ["O", "8c", 0.2135, 0.1609, 0.2872]], "relaxed_in": "r²SCAN", "starting_structure": "a measured one from the Crystallography Open Database"}, "ground_state": {"method": "r²SCAN", "program": "dft", "energy_above_hull_meV_per_atom": 0, "magnetic_order": "none"}, "notes_on_the_results": {"notes": ["Without the coupling, neither edge is a threefold level that lies clear of the other bands, so no split-off energy is given."]}, "run_times": {"this_property": ["r²SCAN+SOC single point with band energies (80 atoms, 12 k-points, with a search for the band edges over many further k-points): 1.8 min on 16 vCPUs (Intel Xeon)."]}}